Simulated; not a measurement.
{"formula": "SbO(AsO4)", "space_group": "P2_12_12_1", "property": "point defect", "of": {"defect": "As on Sb's site"}, "method": {"name": "r²SCAN supercell at one k-point, searched from several starting structures in PBEsol, relaxed in VASP, given its energies by single points in our DFT code, corrected for its size, and set against HSE06's band edges", "program": "VASP 6.6.1 for the supercells' structures, with our DFT code for their energies, our DFT code for the band edges and the permittivity, and pydefect 0.10.1 for the correction", "known_error": "This sort of defect wasn't checked systematically, but donors' levels deeper than 0.1 eV were 0.4 eV from measured ones on average, and anion vacancies' 0.6 eV, and localised holes were up to 0.8 eV too deep; formation energies were 0.5 eV off for Schottky and Frenkel pairs, nearly all in halides, and a like calculation of neutral oxygen vacancies was 0.8 eV off. All those tests but the oxygen vacancies' had VASP's energies for the supercells, and not our DFT code's. The cells weren't relaxed again in our DFT code, which would usually change the energies only slightly. A capture's relaxation and emission peak are more sensitive to that."}, "notes": ["Charges from +2 to −2 were calculated, in a supercell of 56 atoms whose images lie 9.8 Å apart. There, at one mean-value k-point, away from Γ, VASP relaxed 17 defect structures with PBEsol, and then, with r²SCAN, the best at each charge that the defect held. A relaxation stops, often at its first step in the second functional, once it is predicted to gain under 4 meV more in the first or 8 meV in the second, and that gain is counted. One that runs out of steps may have up to 50 meV left. The size correction (after Kumagai and Oba) uses a static permittivity of 6.5 to 8.4 by axis.", "An electron that might trap itself beside it wasn't sought. Only the nearest neighbours are listed, so longer bonds may be left out. HSE06 often makes so wide a gap too narrow, by a few tenths of an eV or, in the widest, by over 2 eV, so levels may lie further from one edge or both than is given, and one just inside the true gap may be missed. The edges' error also passes into the formation energies of charged states, and of those with a shallow or localised carrier.", "The remaining notes are on the crystal's structure and ground state.", "The gap in r²SCAN is typically 20 to 30% too narrow, by our tests."], "caution": "The crystal's structure or ground state is in some doubt; see the notes after the results.", "values": {"host_band_gap_eV": 3.97, "stable_charges": [1, 0], "transition_levels": [{"charges": "+1/0", "above_valence_band_eV": 1.09, "below_conduction_band_eV": 2.88, "kind": "hole localised at the defect"}], "formation_energy_with_fermi_level_at_valence_band_top_eV": {"+2": null, "+1": -0.76, "0": 0.33}, "formation_energy_with_fermi_level_in_mid_gap_eV": 0.33, "growth_for_these_energies": {"favours_the_defect": "most", "chemical_potentials_from_elements_at_0_K_eV": {"As": -1.51, "Sb": -2.71}, "in_equilibrium_with": ["O₂ gas at 1000 K and 1 bar", "solid AsO₂ from the Materials Project"]}, "opposite_growth": {"chemical_potentials_from_elements_at_0_K_eV": {"As": -1.93, "Sb": -2.3}, "in_equilibrium_with": ["O₂ gas at 1000 K and 1 bar", "solid SbO₂ from the Materials Project"], "adds_to_formation_energy_eV": 0.82}, "unpaired_electrons": {"+1": 1, "0": 0}, "capture_of_a_carrier": {"charge_before": 1, "captures": "electron", "zero_phonon_line_eV": 2.88, "relaxation_energy_eV": 1.31, "mean_phonon_energy_meV": 59, "huang_rhys_factor": 22.2, "classical_barrier_to_nonradiative_capture_eV": 0.47, "emission_peak_if_radiative_eV": 1.56, "emission_width_at_300_K_eV": 0.73}}, "structure": {"cell": {"a": 4.923, "b": 8.789, "c": 9.215}, "sites": [["Sb", "4a", 0.1171, 0.152, 0.3972], ["As", "4a", 0.1069, 0.5291, 0.7879], ["O", "4a", 0.0503, 0.5011, 0.9675], ["O", "4a", 0.0797, 0.8243, 0.0283], ["O", "4a", 0.1778, 0.6123, 0.2454], ["O", "4a", 0.1869, 0.0201, 0.8061], ["O", "4a", 0.2226, 0.706, 0.7494]], "relaxed_in": "r²SCAN", "starting_structure": "a calculated one from the Materials Project"}, "ground_state": {"method": "r²SCAN", "program": "our DFT code", "energy_above_hull_meV_per_atom": 0, "magnetic_order": "none"}, "notes_on_the_results": {"notes": ["Aligned by the mean electrostatic potential, HSE06's valence-band top lies 0.89 eV below r²SCAN's, and its conduction-band bottom 0.34 eV above r²SCAN's, whose gap is 2.74 eV with the supercell's settings. These values leave out spin–orbit coupling, which hardly changes the ground state's gap. Unless it is said below, a deep level stays put while those edges move, so its depth changes by that edge's shift.", "The formation energies and levels are from single points in our DFT code with r²SCAN, at the same k-point, on the structures that VASP relaxed: the perfect cell's and the defect's at charges of +2, +1 and 0, and also as the trapped hole distorts it. The elements' energies are our DFT code's too, as the chemical potentials are. The structures, the spins, the orbitals that decide which states count and the relaxation that follows a capture are VASP's. So are r²SCAN's own gap and band edges above, and the energy by which the perfect crystal traps a carrier, which therefore compares only roughly with the energies here.", "At the level (+1/0) the hole is localised on a pair of O that were 2.65 Å apart. Its energy is taken from the orbital that it empties, in the distorted cell with that orbital filled, since r²SCAN would spread it out, and moves with the valence-band top from r²SCAN to HSE06.", "At a charge of 0, it has 6 O at 1.78 to 1.89 Å, where Sb had 6 O at 1.92 to 2.01 Å. At a charge of +1 the defect has the localised hole. It is shared by two O, which close from 2.65 to 2.35 Å and hold 47% and 43% of its orbital.", "At a charge of +2 it or the atoms near it can rearrange, but the best such structure that was found didn't come out stable: it has 6 O at 1.76 to 1.92 Å, where Sb had 6 O at 1.92 to 2.01 Å, and lies 0.3 Å off the site, and one O atom has moved 1.0 Å off its site, and two O have formed a bond of 1.55 Å.", "At a charge of +1 the defect can capture an electron from the conduction-band bottom, which frees 2.88 eV. The atoms then move, by 2.8 amu^½ Å in mass-weighted distance, and give 1.31 eV to phonons, so the emission peaks at 1.56 eV. Of that relaxation, 0.36 eV is the correction for the cell's size, mostly for the ions' polarisation beyond it. The motion and its forces are only those within the cell. By the forces that set off that motion, the phonons' mean energy is 59 meV, and so the Huang–Rhys factor is 22. That makes the band 0.66 eV wide at half its height in the cold, and 0.73 eV at 300 K. The two states' parabolas cross 0.47 eV up, which is the classical barrier to capture without light. Any error in HSE06's gap passes into these energies. Stiff modes rule the phonons' mean energy, so the Huang–Rhys factor is a lower bound. In our tests in GaN, this method's emission peaks were 0.15 to 0.9 eV too low.", "By this method a hole also traps itself in the perfect crystal, by 0.86 eV, so no more than the rest of its depth binds it to the defect.", "O₂ is taken as no richer than at 1000 K and 1 bar, and all else is at 0 K. With the Fermi level near enough to the valence-band top its energy is below zero, so it would form until it had pushed the Fermi level back.", "With two or more holes, this defect may have a lower structure than the search found, since the atoms around it can then bond or move in more ways than were tried. So the values that this is likeliest to change aren't given, and the others are for the structures that were found.", "The remaining notes are on the crystal's structure and ground state.", "Only estimates put some other structures of this formula higher, so one may still be lower. They rest partly on a stored DFT result in our DFT code's r²SCAN+rVV10, shifted by a fit to the scale of our DFT code's r²SCAN, and partly on a structure that a learned potential relaxed, and DFT didn't."]}, "run_times": {"this_property": ["Our DFT code, r²SCAN single point, 6 runs: from 14 s (56 atoms, 1 k-point) to 45 s (56 atoms, 1 k-point, spin-polarised, charged cell) on 4 vCPUs, summing to 2.5 min.", "Our DFT code, HSE06 single point with band energies (28 atoms, 45 k-points, bands at 1 k-point): 3.5 min on 16 vCPUs (AMD EPYC).", "Our DFT code, r²SCAN single point with band energies, 2 runs (28 atoms, 54 k-points): 37 s (bands at 4 k-points) and 42 s (bands at 12 k-points) on 4 vCPUs.", "Our DFT code, r²SCAN DFPT Γ-point phonons, permittivity and Born charges with their ground state (28 atoms, 54 k-points, further k-points of its own for the field's response): 2.5 min on 16 vCPUs (AMD EPYC).", "pydefect, finite-size charge corrections, 23 runs: 2 to 4 s each on 4 vCPUs (AMD EPYC), summing to 71 s.", "Its runs, timed or not, include those on the perfect crystal, and any on an element, but not those behind its hull of competing phases."]}}